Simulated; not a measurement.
{"formula": "Na4ScPu3S8", "space_group": "R-3m", "property": "band gap", "method": {"name": "HSE06, without phonons or spin–orbit coupling", "program": "dft", "known_error": "We have no test on such magnets, and in our tests on four magnetic dioxides of actinides HSE06 missed the measured gap by 0.3 eV on average."}, "notes": ["Whether the gap is direct is left open, since the calculated cell is nearly 4 copies of a smaller one, whose bands it folds together.", "Spin–orbit coupling, which is left out, splits a partly filled f shell, and may change this gap markedly.", "The remaining notes are on the crystal's structure and ground state.", "A partly filled 5f shell has several states in r²SCAN, and a calculation can end in one that is up to 0.1 eV per atom above the lowest, with another gap and another ranking of the magnetic orders.", "r²SCAN puts the filled 5f levels of plutonium too high and the empty ones too low, so the real gap may be much wider than r²SCAN's.", "r²SCAN can choose the wrong magnetic order, or give one to a crystal that really has none."], "caution": "The crystal's structure or ground state is in some doubt; see the notes after the results.", "values": {"band_gap_eV": 2.12, "gap_type": null, "least_direct_gap_eV": null, "band_gap_with_spin_orbit_eV": null}, "structure": {"cell": {"a": 8.014, "c": 19.763}, "sites": [["Na", "3a", 0, 0, 0], ["Na", "9e", 0.5, 0, 0], ["Sc", "3b", 0, 0, 0.5], ["Pu", "9d", 0.5, 0, 0.5], ["S", "6c", 0, 0, 0.245], ["S", "18h", 0.1587, 0.8413, 0.5748]], "relaxed_in": "r²SCAN", "starting_structure": "a calculated one from the Alexandria database"}, "ground_state": {"method": "r²SCAN", "program": "dft", "energy_above_hull_meV_per_atom": 9, "band_gap_eV": 0.7, "band_gap_with_spin_orbit_eV": 0.59, "magnetic_order": "ferromagnetic", "kind_of_order_is_decided_in_this_method": false}, "notes_on_the_results": {"notes": ["HSE06 with spin–orbit coupling isn't set up here for magnets. The change that the coupling makes in r²SCAN would leave a gap of 2.01 eV, but what it does to this partly filled shell there needn't hold in HSE06.", "The remaining notes are on the crystal's structure and ground state.", "The ground state's moments on plutonium are the spins alone, without the orbital moments that spin–orbit coupling brings. The real moments on plutonium, and their order, may be quite different, or they may vanish.", "The magnetic order is undecided, since the lowest states are too close to rank with confidence."]}, "run_times": {"this_property": ["HSE06 single point with band energies, 2 runs (16 atoms, 3×3×3 k-mesh, bands at 7 k-points, spin-polarised): 4.4 to 6.4 min each on 16 vCPUs (Intel Xeon).", "PBEsol+U single point, 2 runs (16 atoms, 2×2×2 k-mesh, spin-polarised): 11 to 19 s each on 4 vCPUs (Intel Xeon).", "PBEsol+U search for the lowest filling of the orbitals (16 atoms, 2×2×2 k-mesh, spin-polarised, light settings): 59 s on 4 vCPUs (Intel Xeon).", "Together these used 3.0 vCPU-hours."]}}